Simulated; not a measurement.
{"formula": "CrFe7", "space_group": "I4/mmm", "property": "Bader charges", "method": {"name": "r²SCAN, with Bader's analysis of the density", "program": "our DFT code", "known_error": "In our tests on over 100 crystals, our DFT code's and VASP's mean charges of an element differed by 0.01 e in the median, and by about 0.3 e at most, in perchlorates, where our DFT code's match a calculation with all the electrons."}, "notes": ["Sites are numbered by element in the order of the structure's list, and are given only where an element's atoms differ by 0.05 e or more.", "A Bader charge is not an oxidation state: in a salt it's usually smaller, and in an alloy it also counts how the atoms share the space.", "Our own script averages the atoms' charges, and gives any maximum of the density on a bond between two like atoms of a non-metal or metalloid to those atoms.", "Electrons between the atoms, as in an electride, count as an atom's unless the density has a maximum there.", "The remaining notes are on the crystal's structure and ground state.", "r²SCAN puts the magnetic metals Cr, Fe and Co too low in energy beside many of their compounds, so one that has been made can seem unstable, most of all where that element is among its competing phases.", "r²SCAN can give a metal moments that are too large, or that the real one lacks, and can choose the wrong order."], "values": {"mean_charges_e": {"Cr": 0.5, "Fe": -0.07}, "charges_of_unlike_sites_e": {"Fe1": -0.11, "Fe2": -0.02, "Fe3": -0.09}, "mean_basin_volumes_Å3": {"Cr": 11.1, "Fe": 11.8}}, "structure": {"cell": {"a": 4.043, "c": 11.505}, "sites": [["Cr", "2a", 0, 0, 0], ["Fe", "2b", 0, 0, 0.5], ["Fe", "4e", 0, 0, 0.251], ["Fe", "8g", 0, 0.5, 0.1267]], "relaxed_in": "r²SCAN", "starting_structure": "a calculated one from the Alexandria database"}, "ground_state": {"method": "r²SCAN", "program": "our DFT code", "energy_above_hull_meV_per_atom": 31, "magnetic_order": "ferrimagnetic"}, "run_times": {"this_property": ["Our DFT code, r²SCAN single point with Bader charges (8 atoms, 864 k-points, spin-polarised): 79 s on 4 vCPUs (AMD EPYC)."]}}